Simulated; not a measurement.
{"material": "amorphous Ta₆₄Y₃₁Ti₅ oxide", "nominal_atomic_percent": {"O": 68.4, "Ta": 20.22, "Ti": 1.58, "Y": 9.79}, "how_its_cells_were_made": "The learned potential PET-MAD-S 1.6 cooled 6 melts of about 100 atoms (starting temperature 4400 to 4500 K) at 96 to 99 K/ps, with its pressure corrected to DFT's, to 45% of their starting temperature, and then to 300 K in a few ps. VASP, in r²SCAN+rVV10 without spin, then relaxed each glass's atoms and volume at 0 K. Springs kept the hot anions from pairing. So fast a quench leaves more disorder than a real glass has, and the composition may really crystallise or unmix.", "cell": "Number 2 of 6. One cell's values scatter about the glass's.", "atoms_in_the_cell": {"O": 67, "Ta": 20, "Ti": 1, "Y": 10}, "structure": {"method": "A learned potential's quench, last relaxed in r²SCAN+rVV10 by our DFT code.", "cubic_cell_side_angstrom": 11.003, "positions_angstrom": {"O": [[0.55, 4.05, 8.43], [1.53, 6.77, 8.91], [3.33, 10.54, 2.8], [4.85, 3.23, 3.99], [2.65, 8.33, 1.12], [8.48, 6.65, 3.48], [7.31, 10.32, 5.28], [8.6, 8.75, 7.94], [9.48, 10.94, 0.17], [6.86, 6.74, 7.52], [1.26, 9.83, 10.28], [5.79, 6.47, 3.94], [10.96, 2.06, 6.63], [6.49, 9.17, 2.86], [10.05, 4.68, 2.81], [1.63, 4.78, 1.01], [4.89, 1.24, 6.32], [6.71, 0.69, 1.62], [7.3, 4.03, 3.37], [6.27, 6.08, 1.49], [2.53, 7.88, 4.07], [5.45, 3.36, 1.37], [9.96, 10.74, 5.6], [10.98, 6.95, 3.34], [8.36, 7.82, 1.22], [8.87, 4.57, 7.88], [7.97, 2.05, 7.15], [10.56, 1.81, 3.35], [5.78, 3.15, 7.86], [2.08, 0.95, 7.82], [3.69, 5.52, 5.5], [2.81, 3.14, 6.04], [2.48, 2.56, 3.04], [9.61, 6.77, 5.97], [4.44, 6.35, 7.75], [6.43, 4.86, 5.86], [10.32, 10.98, 8.26], [1.27, 0.04, 5.01], [6.68, 2.36, 10.2], [3.65, 8.82, 8.88], [7.31, 10.7, 10.0], [5.46, 0.4, 4.03], [3.91, 10.8, 0.42], [0.52, 5.16, 6.26], [1.36, 4.89, 4.0], [3.23, 2.53, 0.43], [6.07, 10.3, 7.6], [9.04, 10.32, 3.01], [9.28, 5.21, 0.47], [6.72, 4.94, 9.5], [0.17, 7.03, 0.75], [5.51, 8.3, 5.73], [3.29, 3.58, 8.6], [4.43, 1.19, 9.15], [7.95, 1.64, 4.11], [8.7, 2.42, 1.48], [0.85, 9.89, 2.83], [4.34, 5.75, 10.36], [9.58, 6.86, 9.29], [1.27, 0.85, 1.05], [0.28, 2.96, 10.93], [6.37, 8.09, 10.0], [9.01, 2.12, 9.63], [1.22, 9.34, 7.31], [3.73, 5.17, 2.82], [9.54, 3.97, 5.11], [3.53, 10.02, 5.69]], "Ta": [[7.21, 10.93, 3.35], [8.74, 6.9, 7.62], [8.02, 1.2, 0.07], [5.43, 10.21, 5.87], [5.58, 4.67, 2.65], [0.55, 0.28, 6.86], [3.72, 1.97, 7.65], [7.54, 3.22, 8.62], [9.69, 6.46, 1.73], [2.46, 9.67, 4.2], [5.64, 6.48, 9.3], [10.54, 5.59, 4.63], [10.59, 0.02, 3.78], [2.3, 10.13, 1.04], [5.39, 6.35, 5.97], [8.96, 3.1, 3.19], [2.98, 3.96, 4.36], [6.97, 7.37, 2.7], [1.86, 8.62, 8.89], [1.65, 2.9, 1.24]], "Ti": [[10.45, 3.78, 7.05]], "Y": [[4.79, 3.55, 10.22], [4.48, 1.45, 2.24], [2.42, 5.19, 7.49], [0.07, 0.98, 10.12], [8.56, 8.86, 10.27], [0.09, 5.23, 10.27], [1.98, 6.6, 2.28], [5.21, 10.18, 9.68], [8.31, 10.82, 7.22], [6.44, 2.73, 5.54]]}}, "density": {"method": "The volume that VASP's r²SCAN+rVV10 gave after the learned potential's quench.", "known_error": "It was 4% from the measured density (root mean square) in 45 oxide glasses and dense films.", "g_per_cm3": 7.02}, "thermal_conductivity": {"method": "Calculated by the harmonic theory of Allen and Feldman, in r²SCAN+rVV10 without spin, by our plane-wave PAW DFT code. That relaxed the cell's atoms again at its volume, to 0.003 eV/Å, and found its force constants by perturbation theory, at 500 eV and Γ. They were interpolated to 4×4×4 wavevectors, with the long-ranged forces of the Born charges. A mode's diffusivity sums its couplings to the others by the heat flux, and we gave that sum's delta function a Gaussian's standard deviation of 1.1 meV, which is four spacings of the lower half of the modes. The modes have Bose–Einstein statistics, and the structure is frozen at every temperature. Anharmonicity, the long free paths of sound waves, any electrons' heat and a film's interfaces are left out.", "known_error": "It usually reads low, and it failed its check on films. For about 55 bulk oxide glasses at room temperature, it gave a median 0.8 of the measured value, and 0.65 to 1.1 for eight in ten. About a quarter of those were measured as diffusivities, which we multiplied by our own heat capacities. For 19 oxide and nitride films the median was 0.8 too, but that range was 0.5 to 1.6, and it predicted the changes between one laboratory's films no better than assuming none. In–Zn and In–Ga–Zn oxides read 0.45 to 0.75, and no oxide of Hf or Zr could be checked. Other temperatures are nearly unchecked, and the cold values can be much lower still, as Si₃N₄'s was at 100 K.", "at_300_k_w_per_m_k": 0.732, "along_x_y_and_z_at_300_k_w_per_m_k": [0.747, 0.737, 0.712], "by_temperature_w_per_m_k": {"100 K": 0.379, "150 K": 0.514, "200 K": 0.61, "250 K": 0.681, "300 K": 0.732, "400 K": 0.798, "500 K": 0.836, "600 K": 0.859}}, "dielectric_response": {"method": "Perturbation theory in r²SCAN+rVV10 by our DFT code, on a shifted 2×2×2 mesh, with the ions' part from the harmonic modes at Γ. One soft mode can dominate that part in a cell.", "known_error": "These weren't themselves checked against measurements. In 356 oxide cells both constants were a median 2% above those of a method in VASP, whose static constant erred by about 25% against measured oxides. That one was 1.6 to 1.8 times too high for five of nine films with much La or Zr, and only 0.4 to 0.6 of the four highest measured constants, those of Nb₂O₅, SrTa₂O₆, LaLuO₃ and a bismuth borate.", "electronic_dielectric_constant": 4.13, "static_dielectric_constant": 17.4, "mean_born_charges_e": {"O": -2.38, "Ta": 5.7, "Ti": 4.6, "Y": 4.11}}, "run_times": ["r²SCAN+rVV10 relaxation, perturbation theory with a field and Allen–Feldman sums in our DFT code (98 atoms): 447 s on 16 vCPUs (AMD EPYC)."]}